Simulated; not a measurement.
{"formula": "Cu2MnSnTe2S2", "space_group": "C2", "property": "relaxed structure and formation energy", "method": {"name": "r²SCAN", "program": "dft", "known_error": "On compounds other than oxides and halides in our tests, it missed measured formation enthalpies by 0.06 eV per atom and volumes by 1.6% on average. Its competing phases and elements may have used any of our builds. Put on one zero, their energies agreed within 0.13 meV per atom in nine of ten, but about one magnetic run in fifty ended in another state."}, "notes": ["A learned potential took the relaxation's first steps, and DFT finished it. No distortion of lower symmetry was looked for, except any that an order of spins or orbitals brings, so the crystal may be unstable against one.", "The values with spin–orbit coupling rest on a further run, with no atom moved and the spins started along c. All the others leave it out.", "The hull is built from a list of measured and predicted phases of these elements, in the same method. Most of those were relaxed by a learned potential and then loosely by DFT, which in a few left the potential's cell as it was.", "In our tests the cohesive energies of 22 transition metals missed by 0.4 eV per atom on average, and a compound carries its elements' errors in proportion.", "Our list of phases has no other structure of this formula, so none was compared.", "Its gap is called direct or indirect in the zone of the magnetic cell, which is twice as large as the crystal's primitive cell and folds its bands.", "r²SCAN can choose the wrong magnetic order, or give one to a crystal that really has none."], "caution": "Some of these results are doubtful; see the notes after them.", "structure": {"cell": {"a": 12.873, "b": 5.808, "c": 5.839, "beta": 116.17}, "sites": [["Cu", "4c", 0.2499, 0, 0.3007], ["Mn", "2a", 0, 0.4508, 0], ["Sn", "2b", 0, 0.0262, 0.5], ["Te", "4c", 0.1405, 0.7433, 0.8964], ["S", "4c", 0.1335, 0.2531, 0.3818]], "relaxed_in": "r²SCAN", "before_relaxation": {"source": "a calculated one from the Open Quantum Materials Database", "space_group": "C2", "cell": {"a": 12.936, "b": 5.817, "c": 5.861, "beta": 116.5}, "sites": [["Cu", "4c", 0.2499, 0, 0.2975], ["Mn", "2a", 0, 0.4511, 0], ["Sn", "2b", 0, 0.0328, 0.5], ["Te", "4c", 0.1388, 0.7382, 0.8986], ["S", "4c", 0.1348, 0.2591, 0.3752]]}}, "values": {"formation_energy_eV_per_atom": -0.413, "energy_above_hull_meV_per_atom": 72, "cohesive_energy_eV_per_atom": 3.5, "band_gap_eV": 0.35, "gap_is_direct": true, "least_direct_gap_eV": 0.35, "density_g_per_cm3": 5.26, "volume_Å3_per_atom": 24.49, "magnetic_order": "antiferromagnetic", "kind_of_order_is_decided_in_this_method": true, "net_moment_μB_per_formula_unit": 0.0, "formation_energy_with_spin_orbit_eV_per_atom": -0.408, "band_gap_with_spin_orbit_eV": 0.32, "dimensions_of_bonding": 3, "is_polar": true, "nearest_neighbours_Å": {"Cu–S": 2.29, "Mn–S": 2.42, "Sn–S": 2.49, "Cu–Te": 2.6}, "neighbours": {"Cu": "2 S at 2.29 and 2.30 Å (119° apart) and 2 Te at 2.60 and 2.62 Å [CuS₂Te₂ tetrahedron, angles 95 to 119°]", "Mn": "2 S at 2.42 Å (123° apart) and 2 Te at 2.74 Å [MnS₂Te₂ tetrahedron, angles 103 to 123°]", "Sn": "2 S at 2.49 Å (116° apart) and 2 Te at 2.76 Å [SnS₂Te₂ tetrahedron, angles 106 to 116°]", "Te": "2 Cu at 2.60 and 2.62 Å, 1 Mn at 2.74 Å and 1 Sn at 2.76 Å", "S": "2 Cu at 2.29 and 2.30 Å, 1 Mn at 2.42 Å and 1 Sn at 2.49 Å"}, "shortest_distances_of_other_pairs_Å": {"Cu–Cu": 3.72, "Mn–Sn": 3.82, "Cu–Sn": 3.88, "Cu–Mn": 3.91}, "lowest_mixture_of_other_formulas": [{"formula": "Cu5Sn2Te7", "space_group": "C2", "share_of_atoms": 0.438, "formation_energy_eV_per_atom": -0.181, "structure_is_from": "the Materials Project"}, {"formula": "MnS", "space_group": "F-43m", "share_of_atoms": 0.25, "formation_energy_eV_per_atom": -1.12, "structure_is_from": "the Materials Project"}, {"formula": "Cu3SnS4", "space_group": "I-42m", "share_of_atoms": 0.25, "formation_energy_eV_per_atom": -0.435, "structure_is_from": "Alexandria"}, {"formula": "SnTe", "space_group": "R3m", "share_of_atoms": 0.062, "formation_energy_eV_per_atom": -0.265, "structure_is_by_analogy": true}], "energy_above_that_mixture_meV_per_atom": 72}, "notes_on_the_results": {"notes": ["Through its 2 Te and 2 S, Cu shares corners with 4 Cu (Cu–S/Te–Cu 108 to 122°), 4 Mn and 4 Sn. Through its 2 Te and 2 S, Mn shares corners with 8 Cu and 4 Sn. Through its 2 Te and 2 S, Sn shares corners with 8 Cu and 4 Mn.", "The formation energy is relative to fcc Cu, antiferromagnetic δ-Mn (lower in r²SCAN than its usual form), grey Sn, trigonal Te and orthorhombic S₈.", "The MnS in the mixture lies 45 meV per atom below its usual form, which is in space group Fm-3m (COD 9008675).", "Spin–orbit coupling changes the gap by at most a third, and on average narrows the direct gaps by under a third of the least one, so the bands are taken not to be inverted by it.", "Without a U, the gap in r²SCAN of a compound with moments on an open d shell can be several times too narrow."]}, "run_times": {"relaxation_and_ground_state": ["The learned potential PET-OMat, first guess at the structure, which DFT may not use (8 atoms): 9 s on 4 vCPUs (AMD EPYC).", "r²SCAN single point (8 atoms, 48 k-points, spin-polarised): 17 s on 4 vCPUs (AMD EPYC).", "r²SCAN single point, 11 runs (spin-polarised): from 14 s (8 atoms, 256 k-points, light settings) to 42 s (16 atoms, 128 k-points, light settings) on 16 vCPUs, summing to 5.0 min.", "r²SCAN relaxation (8 atoms, 200 k-points, spin-polarised, 6 steps): 28 s on 16 vCPUs (AMD EPYC).", "r²SCAN single point with band energies, 3 runs (16 atoms, spin-polarised): from 13 s (30 k-points, bands at 9 k-points) to 78 s (240 k-points, bands at 102 k-points) on 16 vCPUs (AMD EPYC), summing to 2.1 min.", "r²SCAN+SOC single point with band energies, 2 runs (16 atoms, 30 k-points): 27 s (bands at 9 k-points) and 43 s (with a search for the band edges over many further k-points) on 16 vCPUs (AMD EPYC).", "Together these used 2.4 vCPU-hours."]}}